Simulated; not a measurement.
{"material": "amorphous Y₀.₆Ta₀.₄O₁.₉ on GaN", "family": "amorphous insulators on GaN and silicon carbide", "design": {"channel": "GaN", "host": "Y", "guest": "Ta", "share": 0.4, "nitrogen": 0}, "what": "one periodic stack of amorphous Y₀.₆Ta₀.₄O₁.₉ and GaN(0001), with two interfaces", "formula": "Ga120Ta14Y22H18N120O77", "method": "Quenched from the melt with the learned potential PET-MAD, and partly relaxed in r²SCAN with the channel's inner planes held. The barriers use this stack's line-up, HSE06 edges for the channel, and dielectric-dependent PBE0 edges for the vibrating glass. The channel is two mirrored halves, whose backs are capped with hydrogen and face each other across a gap.", "check_against_measurements": {"summary": "Barriers for holes were compared with 18 photoemission values from three groups, mostly of simple oxides on GaN. A change of insulator within one group's values was 0.63 eV off, against 1.03 eV for predicting no change, but among the metal oxides alone it was hardly better than predicting no change. Barriers for electrons failed the same check (1.6 eV off, no better than no change), and oxynitrides, the interface's own dipole and the other properties are unchecked.", "properties": {"barrier for holes": {"bar": "missed, with an error in a change of 0.63 eV, where 0.5 was allowed and predicting no change gives 1.03", "least_change_taken_as_resolved": "0.65 eV"}}, "failed": {"barrier for electrons": "an error in a change of 1.63 eV, against a bar of 0.50 and 1.60 for predicting no change"}}, "known_limit": "Against 12 measured cases on GaN and SiC, ten of this method's conduction edges were within about 0.8 eV, as often high as low. MgO's was about 3 eV too low, and that of an oxide of Al and Ti 1.5 eV too high. So a change in the barrier for electrons between insulators was no better than predicting none.", "caveats": ["By our own rule, a cell is partly crystallised if its cations' strongest Bragg peak is over half a perfect crystal's. Glassy ones have 0.15 to 0.4 of it, and some lie between.", "The hybrid's gaps of these glasses can miss those of real films by about 2 eV either way. Silica's is 9.9 eV against a measured 8.9 (Afanas'ev and Stesmans, 2000), and MgO's barriers on GaN are 2.3 eV for holes and 0.1 for electrons, against a measured 1.2 and 2.8 (Supardan and colleagues, 2019)."], "quench_ps": 13.8, "partly_crystallised": false, "strongest_bragg_peak_of_the_cations": 0.295, "barriers_ev": {"electrons": 1.356, "holes": 1.332}, "r2scan_gap_at_one_k_point_ev": 2.34, "largest_force_left_ev_angstrom": 0.367, "structure_from_learned_potential": {"lattice_angstrom": [[9.567, 5.524, 0.0], [-9.567, 5.524, 0.0], [0.0, 0.0, 46.013]], "sites_fractional": [["Ga", 0.9911, 0.5029, 0.6131], ["Ga", 0.1712, 0.8345, 0.6112], ["Ga", 0.0087, 0.0021, 0.6088], ["Ga", 0.1632, 0.3311, 0.6096], ["Ga", 0.3288, 0.6639, 0.6095], ["Ga", 0.3321, 0.165, 0.6072], ["Ga", 0.498, 0.4971, 0.6081], ["Ga", 0.6532, 0.8265, 0.6037], ["Ga", 0.4995, 0.0033, 0.6126], ["Ga", 0.665, 0.3327, 0.6117], ["Ga", 0.8322, 0.6773, 0.6108], ["Ga", 0.8311, 0.1574, 0.6114], ["N", 0.161, 0.6628, 0.5965], ["N", 0.3347, 0.9998, 0.5955], ["N", 0.1663, 0.1678, 0.5943], ["N", 0.331, 0.4977, 0.5955], ["N", 0.4901, 0.8352, 0.5949], ["N", 0.5011, 0.3323, 0.5954], ["N", 0.662, 0.6627, 0.5943], ["N", 0.8329, 0.9942, 0.5959], ["N", 0.6697, 0.1673, 0.5973], ["N", 0.8275, 0.5045, 0.5972], ["N", 0.004, 0.8334, 0.5962], ["N", 0.994, 0.3323, 0.5986], ["Ga", 0.1652, 0.6659, 0.5542], ["Ga", 0.3336, 0.9991, 0.5535], ["Ga", 0.1666, 0.1669, 0.5526], ["Ga", 0.333, 0.4998, 0.5533], ["Ga", 0.4969, 0.8341, 0.5528], ["Ga", 0.501, 0.3332, 0.5532], ["Ga", 0.6667, 0.665, 0.5523], ["Ga", 0.8345, 0.0006, 0.5531], ["Ga", 0.6668, 0.1666, 0.5544], ["Ga", 0.8326, 0.5005, 0.5545], ["Ga", 0.0009, 0.8328, 0.5537], ["Ga", 0.9988, 0.3338, 0.5546], ["N", 0.0, 0.5, 0.5394], ["N", 0.1667, 0.8333, 0.5394], ["N", 0.0, 0.0, 0.5394], ["N", 0.1667, 0.3333, 0.5394], ["N", 0.3333, 0.6667, 0.5394], ["N", 0.3333, 0.1667, 0.5394], ["N", 0.5, 0.5, 0.5394], ["N", 0.6667, 0.8333, 0.5394], ["N", 0.5, 0.0, 0.5394], ["N", 0.6667, 0.3333, 0.5394], ["N", 0.8333, 0.6667, 0.5394], ["N", 0.8333, 0.1667, 0.5394], ["Ga", 0.0, 0.5, 0.4969], ["Ga", 0.1667, 0.8333, 0.4969], ["Ga", 0.0, 0.0, 0.4969], ["Ga", 0.1667, 0.3333, 0.4969], ["Ga", 0.3333, 0.6667, 0.4969], ["Ga", 0.3333, 0.1667, 0.4969], ["Ga", 0.5, 0.5, 0.4969], ["Ga", 0.6667, 0.8333, 0.4969], ["Ga", 0.5, 0.0, 0.4969], ["Ga", 0.6667, 0.3333, 0.4969], ["Ga", 0.8333, 0.6667, 0.4969], ["Ga", 0.8333, 0.1667, 0.4969], ["N", 0.1667, 0.6667, 0.483], ["N", 0.3333, 1.0, 0.483], ["N", 0.1667, 0.1667, 0.483], ["N", 0.3333, 0.5, 0.483], ["N", 0.5, 0.8333, 0.483], ["N", 0.5, 0.3333, 0.483], ["N", 0.6667, 0.6667, 0.483], ["N", 0.8333, 1.0, 0.483], ["N", 0.6667, 0.1667, 0.483], ["N", 0.8333, 0.5, 0.483], ["N", 0.0, 0.8333, 0.483], ["N", 1.0, 0.3333, 0.483], ["Ga", 0.1667, 0.6667, 0.4404], ["Ga", 0.3333, 1.0, 0.4404], ["Ga", 0.1667, 0.1667, 0.4404], ["Ga", 0.3333, 0.5, 0.4404], ["Ga", 0.5, 0.8333, 0.4404], ["Ga", 0.5, 0.3333, 0.4404], ["Ga", 0.6667, 0.6667, 0.4404], ["Ga", 0.8333, 1.0, 0.4404], ["Ga", 0.6667, 0.1667, 0.4404], ["Ga", 0.8333, 0.5, 0.4404], ["Ga", 0.0, 0.8333, 0.4404], ["Ga", 1.0, 0.3333, 0.4404], ["N", 0.0, 0.5, 0.4265], ["N", 0.1667, 0.8333, 0.4265], ["N", 0.0, 0.0, 0.4265], ["N", 0.1667, 0.3333, 0.4265], ["N", 0.3333, 0.6667, 0.4265], ["N", 0.3333, 0.1667, 0.4265], ["N", 0.5, 0.5, 0.4265], ["N", 0.6667, 0.8333, 0.4265], ["N", 0.5, 0.0, 0.4265], ["N", 0.6667, 0.3333, 0.4265], ["N", 0.8333, 0.6667, 0.4265], ["N", 0.8333, 0.1667, 0.4265], ["Ga", 0.0, 0.5, 0.384], ["Ga", 0.1667, 0.8333, 0.384], ["Ga", 0.0, 0.0, 0.384], ["Ga", 0.1667, 0.3333, 0.384], ["Ga", 0.3333, 0.6667, 0.384], ["Ga", 0.3333, 0.1667, 0.384], ["Ga", 0.5, 0.5, 0.384], ["Ga", 0.6667, 0.8333, 0.384], ["Ga", 0.5, 0.0, 0.384], ["Ga", 0.6667, 0.3333, 0.384], ["Ga", 0.8333, 0.6667, 0.384], ["Ga", 0.8333, 0.1667, 0.384], ["N", 0.1667, 0.6667, 0.3701], ["N", 0.3333, 1.0, 0.3701], ["N", 0.1667, 0.1667, 0.3701], ["N", 0.3333, 0.5, 0.3701], ["N", 0.5, 0.8333, 0.3701], ["N", 0.5, 0.3333, 0.3701], ["N", 0.6667, 0.6667, 0.3701], ["N", 0.8333, 1.0, 0.3701], ["N", 0.6667, 0.1667, 0.3701], ["N", 0.8333, 0.5, 0.3701], ["N", 0.0, 0.8333, 0.3701], ["N", 1.0, 0.3333, 0.3701], ["H", 0.3333, 1.0, 0.3479], ["H", 0.1667, 0.1667, 0.3479], ["H", 0.3333, 0.5, 0.3479], ["H", 0.5, 0.8333, 0.3479], ["H", 0.6667, 0.6667, 0.3479], ["H", 0.6667, 0.1667, 0.3479], ["H", 0.8333, 0.5, 0.3479], ["H", 0.0, 0.8333, 0.3479], ["H", 1.0, 0.3333, 0.3479], ["Ga", 0.0026, 0.4978, 0.9972], ["Ga", 0.1693, 0.8297, 0.997], ["Ga", 0.0093, 0.0017, 0.0004], ["Ga", 0.1748, 0.3321, 0.9978], ["Ga", 0.3333, 0.6612, 0.0008], ["Ga", 0.3358, 0.1652, 0.9995], ["Ga", 0.5059, 0.508, 0.0008], ["Ga", 0.6663, 0.8322, 0.0016], ["Ga", 0.4997, 0.9983, 0.0089], ["Ga", 0.6674, 0.3373, 0.9992], ["Ga", 0.8374, 0.6717, 0.9984], ["Ga", 0.8333, 0.1645, 0.0004], ["N", 0.1671, 0.6646, 0.0131], ["N", 0.3319, 0.9971, 0.0142], ["N", 0.1724, 0.1674, 0.0144], ["N", 0.3354, 0.4978, 0.0147], ["N", 0.4991, 0.8311, 0.0153], ["N", 0.501, 0.3356, 0.0133], ["N", 0.6723, 0.6697, 0.015], ["N", 0.8371, 0.9992, 0.0136], ["N", 0.6665, 0.1685, 0.0143], ["N", 0.8367, 0.5014, 0.0125], ["N", 0.0066, 0.8328, 0.0135], ["N", 0.0038, 0.3319, 0.0125], ["Ga", 0.166, 0.6664, 0.0556], ["Ga", 0.3301, 0.9993, 0.0571], ["Ga", 0.1673, 0.1675, 0.0563], ["Ga", 0.3331, 0.4987, 0.0565], ["Ga", 0.4996, 0.8308, 0.0579], ["Ga", 0.5, 0.3337, 0.056], ["Ga", 0.6679, 0.6664, 0.0568], ["Ga", 0.8345, 0.0, 0.0562], ["Ga", 0.6689, 0.1693, 0.0574], ["Ga", 0.8348, 0.501, 0.0553], ["Ga", 0.0007, 0.8328, 0.0558], ["Ga", 0.0019, 0.3344, 0.0553], ["N", 0.0, 0.5, 0.0704], ["N", 0.1667, 0.8333, 0.0704], ["N", 0.0, 0.0, 0.0704], ["N", 0.1667, 0.3333, 0.0704], ["N", 0.3333, 0.6667, 0.0704], ["N", 0.3333, 0.1667, 0.0704], ["N", 0.5, 0.5, 0.0704], ["N", 0.6667, 0.8333, 0.0704], ["N", 0.5, 0.0, 0.0704], ["N", 0.6667, 0.3333, 0.0704], ["N", 0.8333, 0.6667, 0.0704], ["N", 0.8333, 0.1667, 0.0704], ["Ga", 0.0, 0.5, 0.1129], ["Ga", 0.1667, 0.8333, 0.1129], ["Ga", 0.0, 0.0, 0.1129], ["Ga", 0.1667, 0.3333, 0.1129], ["Ga", 0.3333, 0.6667, 0.1129], ["Ga", 0.3333, 0.1667, 0.1129], ["Ga", 0.5, 0.5, 0.1129], ["Ga", 0.6667, 0.8333, 0.1129], ["Ga", 0.5, 0.0, 0.1129], ["Ga", 0.6667, 0.3333, 0.1129], ["Ga", 0.8333, 0.6667, 0.1129], ["Ga", 0.8333, 0.1667, 0.1129], ["N", 0.1667, 0.6667, 0.1268], ["N", 0.3333, 1.0, 0.1268], ["N", 0.1667, 0.1667, 0.1268], ["N", 0.3333, 0.5, 0.1268], ["N", 0.5, 0.8333, 0.1268], ["N", 0.5, 0.3333, 0.1268], ["N", 0.6667, 0.6667, 0.1268], ["N", 0.8333, 1.0, 0.1268], ["N", 0.6667, 0.1667, 0.1268], ["N", 0.8333, 0.5, 0.1268], ["N", 0.0, 0.8333, 0.1268], ["N", 1.0, 0.3333, 0.1268], ["Ga", 0.1667, 0.6667, 0.1693], ["Ga", 0.3333, 1.0, 0.1693], ["Ga", 0.1667, 0.1667, 0.1693], ["Ga", 0.3333, 0.5, 0.1693], ["Ga", 0.5, 0.8333, 0.1693], ["Ga", 0.5, 0.3333, 0.1693], ["Ga", 0.6667, 0.6667, 0.1693], ["Ga", 0.8333, 1.0, 0.1693], ["Ga", 0.6667, 0.1667, 0.1693], ["Ga", 0.8333, 0.5, 0.1693], ["Ga", 0.0, 0.8333, 0.1693], ["Ga", 1.0, 0.3333, 0.1693], ["N", 0.0, 0.5, 0.1832], ["N", 0.1667, 0.8333, 0.1832], ["N", 0.0, 0.0, 0.1832], ["N", 0.1667, 0.3333, 0.1832], ["N", 0.3333, 0.6667, 0.1832], ["N", 0.3333, 0.1667, 0.1832], ["N", 0.5, 0.5, 0.1832], ["N", 0.6667, 0.8333, 0.1832], ["N", 0.5, 0.0, 0.1832], ["N", 0.6667, 0.3333, 0.1832], ["N", 0.8333, 0.6667, 0.1832], ["N", 0.8333, 0.1667, 0.1832], ["Ga", 0.0, 0.5, 0.2258], ["Ga", 0.1667, 0.8333, 0.2258], ["Ga", 0.0, 0.0, 0.2258], ["Ga", 0.1667, 0.3333, 0.2258], ["Ga", 0.3333, 0.6667, 0.2258], ["Ga", 0.3333, 0.1667, 0.2258], ["Ga", 0.5, 0.5, 0.2258], ["Ga", 0.6667, 0.8333, 0.2258], ["Ga", 0.5, 0.0, 0.2258], ["Ga", 0.6667, 0.3333, 0.2258], ["Ga", 0.8333, 0.6667, 0.2258], ["Ga", 0.8333, 0.1667, 0.2258], ["N", 0.1667, 0.6667, 0.2397], ["N", 0.3333, 1.0, 0.2397], ["N", 0.1667, 0.1667, 0.2397], ["N", 0.3333, 0.5, 0.2397], ["N", 0.5, 0.8333, 0.2397], ["N", 0.5, 0.3333, 0.2397], ["N", 0.6667, 0.6667, 0.2397], ["N", 0.8333, 1.0, 0.2397], ["N", 0.6667, 0.1667, 0.2397], ["N", 0.8333, 0.5, 0.2397], ["N", 0.0, 0.8333, 0.2397], ["N", 1.0, 0.3333, 0.2397], ["H", 0.3333, 1.0, 0.2619], ["H", 0.1667, 0.1667, 0.2619], ["H", 0.3333, 0.5, 0.2619], ["H", 0.5, 0.8333, 0.2619], ["H", 0.6667, 0.6667, 0.2619], ["H", 0.6667, 0.1667, 0.2619], ["H", 0.8333, 0.5, 0.2619], ["H", 0.0, 0.8333, 0.2619], ["H", 1.0, 0.3333, 0.2619], ["Ta", 0.268, 0.6732, 0.7443], ["O", 0.8095, 0.7208, 0.65], ["O", 0.4452, 0.8072, 0.9174], ["O", 0.8107, 0.0965, 0.6524], ["O", 0.2299, 0.3168, 0.8092], ["Ta", 0.3287, 0.329, 0.6687], ["Y", 0.863, 0.993, 0.8689], ["O", 0.6588, 0.3377, 0.9591], ["O", 0.3528, 0.5587, 0.8406], ["O", 0.3428, 0.6484, 0.9616], ["O", 0.714, 0.3498, 0.8462], ["O", 0.8953, 0.6636, 0.7228], ["Y", 0.9288, 0.3932, 0.869], ["O", 0.207, 0.9124, 0.8841], ["O", 0.4226, 0.31, 0.7779], ["O", 0.3012, 0.7297, 0.8721], ["Y", 0.7404, 0.5305, 0.6767], ["O", 0.893, 0.7682, 0.7765], ["O", 0.66, 0.739, 0.9097], ["O", 0.2738, 0.7339, 0.8061], ["O", 0.3661, 0.2401, 0.7007], ["O", 0.7037, 0.9219, 0.7539], ["O", 0.3233, 0.6473, 0.6492], ["O", 0.4427, 0.9881, 0.8432], ["O", 0.8234, 0.3285, 0.9107], ["Y", 0.4101, 0.4183, 0.7362], ["O", 0.4909, 0.483, 0.6499], ["O", 0.9653, 0.8777, 0.8996], ["O", 0.8056, 0.1571, 0.9613], ["O", 0.1825, 0.2251, 0.7493], ["O", 0.9985, 0.997, 0.6492], ["Ta", 0.0226, 0.7637, 0.8774], ["Y", 0.3692, 0.9575, 0.7975], ["Y", 0.3434, 0.03, 0.6789], ["O", 0.7854, 0.153, 0.726], ["Ta", 0.4714, 0.9103, 0.8791], ["O", 0.2886, 0.0886, 0.8179], ["Y", 0.411, 0.3444, 0.9356], ["O", 0.0242, 0.6534, 0.9087], ["O", 0.5907, 0.1068, 0.7783], ["Ta", 0.0742, 0.8473, 0.7415], ["O", 0.5134, 0.037, 0.652], ["Ta", 0.9165, 0.51, 0.7357], ["O", 0.3913, 0.5105, 0.9104], ["O", 0.276, 0.1998, 0.9002], ["Ta", 0.6465, 0.4547, 0.8644], ["O", 0.3467, 0.151, 0.9598], ["O", 0.6418, 0.9375, 0.8716], ["Ta", 0.825, 0.7605, 0.814], ["Ta", 0.8107, 0.9159, 0.6604], ["Ta", 0.2214, 0.6232, 0.838], ["O", 0.5921, 0.3852, 0.9026], ["Y", 0.3564, 0.1207, 0.8635], ["O", 0.413, 0.8587, 0.757], ["Y", 0.0007, 0.2866, 0.9344], ["O", 0.0863, 0.5292, 0.72], ["O", 0.7868, 0.3957, 0.7078], ["O", 0.3289, 0.1724, 0.6469], ["O", 0.0273, 0.0786, 0.7943], ["O", 0.5202, 0.5377, 0.9608], ["Ta", 0.61, 0.0203, 0.7437], ["O", 0.9688, 0.8266, 0.8411], ["Y", 0.1659, 0.6617, 0.6746], ["Y", 0.2057, 0.6696, 0.9309], ["Y", 0.2592, 0.3734, 0.8739], ["O", 0.0295, 0.0019, 0.9608], ["Y", 0.6528, 0.1708, 0.9331], ["O", 0.1812, 0.8588, 0.7097], ["O", 0.812, 0.6037, 0.8804], ["O", 0.6771, 0.5853, 0.8288], ["O", 0.1705, 0.3055, 0.649], ["O", 0.0821, 0.426, 0.8303], ["Y", 0.4882, 0.666, 0.679], ["O", 0.6696, 0.3381, 0.6521], ["O", 0.6411, 0.8244, 0.9622], ["O", 0.9747, 0.5289, 0.6522], ["O", 0.9232, 0.2375, 0.7839], ["O", 0.3528, 0.7158, 0.7077], ["O", 0.5753, 0.5954, 0.7684], ["O", 0.9728, 0.9362, 0.7316], ["O", 0.3071, 0.5461, 0.7597], ["Y", 0.9466, 0.1115, 0.7487], ["O", 0.8386, 0.4362, 0.7712], ["Y", 0.8187, 0.522, 0.9312], ["O", 0.2042, 0.848, 0.6506], ["Y", 0.7632, 0.2697, 0.803], ["O", 0.6291, 0.8125, 0.6437], ["O", 0.4882, 0.0704, 0.899], ["Y", 0.7336, 0.7403, 0.7394], ["O", 0.0096, 0.4968, 0.9568], ["O", 0.4526, 0.3646, 0.8513], ["O", 0.7382, 0.8623, 0.6969], ["O", 0.215, 0.9875, 0.7661], ["O", 0.6035, 0.5722, 0.7068], ["Ta", 0.5057, 0.6767, 0.9337], ["Y", 0.7013, 0.1862, 0.6793], ["O", 0.8902, 0.0835, 0.9108], ["Y", 0.1797, 0.9999, 0.9308], ["O", 0.1972, 0.8353, 0.9569], ["Ta", 0.2345, 0.1673, 0.7845], ["O", 0.1069, 0.4201, 0.8949], ["O", 0.7666, 0.8811, 0.822], ["O", 0.0462, 0.6233, 0.8516], ["O", 0.8379, 0.6892, 0.9588], ["O", 0.0694, 0.1676, 0.8539], ["O", 0.1001, 0.6921, 0.7583], ["Ta", 0.0274, 0.2296, 0.8178], ["O", 0.5247, 0.0488, 0.7103], ["Y", 0.834, 0.889, 0.9371], ["Y", 0.4578, 0.4943, 0.8069], ["O", 0.856, 0.1962, 0.8398], ["O", 0.3223, 0.4553, 0.6964], ["O", 0.1891, 0.3208, 0.9583]]}, "structure_after_r2scan": {"lattice_angstrom": [[9.567, 5.524, 0.0], [-9.567, 5.524, 0.0], [0.0, 0.0, 46.013]], "sites_fractional": [["Ga", 0.9936, 0.5007, 0.6123], ["Ga", 0.1709, 0.8342, 0.6113], ["Ga", 0.008, 0.0016, 0.6089], ["Ga", 0.1629, 0.3311, 0.6086], ["Ga", 0.3296, 0.6655, 0.6098], ["Ga", 0.3324, 0.1658, 0.607], ["Ga", 0.4993, 0.4987, 0.6083], ["Ga", 0.6534, 0.8269, 0.6039], ["Ga", 0.5002, 0.0056, 0.6128], ["Ga", 0.6665, 0.3358, 0.6123], ["Ga", 0.8324, 0.6762, 0.6115], ["Ga", 0.8312, 0.1579, 0.6114], ["N", 0.1624, 0.6638, 0.5963], ["N", 0.3346, 0.0003, 0.5956], ["N", 0.166, 0.1671, 0.5942], ["N", 0.3322, 0.499, 0.5957], ["N", 0.4913, 0.8368, 0.5951], ["N", 0.5017, 0.3338, 0.5956], ["N", 0.6631, 0.6636, 0.5945], ["N", 0.8324, 0.9945, 0.5959], ["N", 0.6705, 0.1697, 0.5976], ["N", 0.8295, 0.5055, 0.5974], ["N", 0.0034, 0.8332, 0.5964], ["N", 0.9941, 0.3306, 0.5977], ["Ga", 0.1656, 0.6663, 0.5541], ["Ga", 0.3336, 0.9991, 0.5536], ["Ga", 0.1665, 0.1667, 0.5525], ["Ga", 0.3333, 0.5002, 0.5533], ["Ga", 0.4969, 0.8343, 0.553], ["Ga", 0.5013, 0.3336, 0.5533], ["Ga", 0.6669, 0.6651, 0.5525], ["Ga", 0.8345, 0.0007, 0.5531], ["Ga", 0.667, 0.1671, 0.5546], ["Ga", 0.8328, 0.5009, 0.5546], ["Ga", 0.0008, 0.8326, 0.5539], ["Ga", 0.9986, 0.3334, 0.5543], ["N", 0.0, 0.5, 0.5394], ["N", 0.1667, 0.8333, 0.5394], ["N", 0.0, 0.0, 0.5394], ["N", 0.1667, 0.3333, 0.5394], ["N", 0.3333, 0.6667, 0.5394], ["N", 0.3333, 0.1667, 0.5394], ["N", 0.5, 0.5, 0.5394], ["N", 0.6667, 0.8333, 0.5394], ["N", 0.5, 0.0, 0.5394], ["N", 0.6667, 0.3333, 0.5394], ["N", 0.8333, 0.6667, 0.5394], ["N", 0.8333, 0.1667, 0.5394], ["Ga", 0.0, 0.5, 0.4969], ["Ga", 0.1667, 0.8333, 0.4969], ["Ga", 0.0, 0.0, 0.4969], ["Ga", 0.1667, 0.3333, 0.4969], ["Ga", 0.3333, 0.6667, 0.4969], ["Ga", 0.3333, 0.1667, 0.4969], ["Ga", 0.5, 0.5, 0.4969], ["Ga", 0.6667, 0.8333, 0.4969], ["Ga", 0.5, 0.0, 0.4969], ["Ga", 0.6667, 0.3333, 0.4969], ["Ga", 0.8333, 0.6667, 0.4969], ["Ga", 0.8333, 0.1667, 0.4969], ["N", 0.1667, 0.6667, 0.483], ["N", 0.3333, 1.0, 0.483], ["N", 0.1667, 0.1667, 0.483], ["N", 0.3333, 0.5, 0.483], ["N", 0.5, 0.8333, 0.483], ["N", 0.5, 0.3333, 0.483], ["N", 0.6667, 0.6667, 0.483], ["N", 0.8333, 1.0, 0.483], ["N", 0.6667, 0.1667, 0.483], ["N", 0.8333, 0.5, 0.483], ["N", 0.0, 0.8333, 0.483], ["N", 1.0, 0.3333, 0.483], ["Ga", 0.1667, 0.6667, 0.4404], ["Ga", 0.3333, 1.0, 0.4404], ["Ga", 0.1667, 0.1667, 0.4404], ["Ga", 0.3333, 0.5, 0.4404], ["Ga", 0.5, 0.8333, 0.4404], ["Ga", 0.5, 0.3333, 0.4404], ["Ga", 0.6667, 0.6667, 0.4404], ["Ga", 0.8333, 1.0, 0.4404], ["Ga", 0.6667, 0.1667, 0.4404], ["Ga", 0.8333, 0.5, 0.4404], ["Ga", 0.0, 0.8333, 0.4404], ["Ga", 1.0, 0.3333, 0.4404], ["N", 0.0, 0.5, 0.4265], ["N", 0.1667, 0.8333, 0.4265], ["N", 0.0, 0.0, 0.4265], ["N", 0.1667, 0.3333, 0.4265], ["N", 0.3333, 0.6667, 0.4265], ["N", 0.3333, 0.1667, 0.4265], ["N", 0.5, 0.5, 0.4265], ["N", 0.6667, 0.8333, 0.4265], ["N", 0.5, 0.0, 0.4265], ["N", 0.6667, 0.3333, 0.4265], ["N", 0.8333, 0.6667, 0.4265], ["N", 0.8333, 0.1667, 0.4265], ["Ga", 0.0, 0.5, 0.384], ["Ga", 0.1667, 0.8333, 0.384], ["Ga", 0.0, 0.0, 0.384], ["Ga", 0.1667, 0.3333, 0.384], ["Ga", 0.3333, 0.6667, 0.384], ["Ga", 0.3333, 0.1667, 0.384], ["Ga", 0.5, 0.5, 0.384], ["Ga", 0.6667, 0.8333, 0.384], ["Ga", 0.5, 0.0, 0.384], ["Ga", 0.6667, 0.3333, 0.384], ["Ga", 0.8333, 0.6667, 0.384], ["Ga", 0.8333, 0.1667, 0.384], ["N", 0.1667, 0.6667, 0.3701], ["N", 0.3333, 1.0, 0.3701], ["N", 0.1667, 0.1667, 0.3701], ["N", 0.3333, 0.5, 0.3701], ["N", 0.5, 0.8333, 0.3701], ["N", 0.5, 0.3333, 0.3701], ["N", 0.6667, 0.6667, 0.3701], ["N", 0.8333, 1.0, 0.3701], ["N", 0.6667, 0.1667, 0.3701], ["N", 0.8333, 0.5, 0.3701], ["N", 0.0, 0.8333, 0.3701], ["N", 1.0, 0.3333, 0.3701], ["H", 0.3333, 1.0, 0.3479], ["H", 0.1667, 0.1667, 0.3479], ["H", 0.3333, 0.5, 0.3479], ["H", 0.5, 0.8333, 0.3479], ["H", 0.6667, 0.6667, 0.3479], ["H", 0.6667, 0.1667, 0.3479], ["H", 0.8333, 0.5, 0.3479], ["H", 0.0, 0.8333, 0.3479], ["H", 1.0, 0.3333, 0.3479], ["Ga", 0.0017, 0.499, 0.9971], ["Ga", 0.1695, 0.8298, 0.9964], ["Ga", 0.0104, 0.0025, 0.0003], ["Ga", 0.1719, 0.3329, 0.9976], ["Ga", 0.3323, 0.6624, 0.0005], ["Ga", 0.3357, 0.1659, 0.9989], ["Ga", 0.5044, 0.5084, 0.0003], ["Ga", 0.6647, 0.8326, 0.0017], ["Ga", 0.4989, 0.9987, 0.0086], ["Ga", 0.6675, 0.3397, 0.9996], ["Ga", 0.8371, 0.6729, 0.9989], ["Ga", 0.8308, 0.1651, 0.9999], ["N", 0.1664, 0.665, 0.013], ["N", 0.3313, 0.9981, 0.0139], ["N", 0.1728, 0.1693, 0.0141], ["N", 0.3341, 0.4984, 0.0144], ["N", 0.4982, 0.8317, 0.0153], ["N", 0.4999, 0.3366, 0.0132], ["N", 0.6706, 0.6699, 0.0149], ["N", 0.8368, 0.0001, 0.0132], ["N", 0.6654, 0.1696, 0.0144], ["N", 0.8371, 0.5032, 0.0128], ["N", 0.0072, 0.8339, 0.0136], ["N", 0.0016, 0.3322, 0.0124], ["Ga", 0.1658, 0.6664, 0.0554], ["Ga", 0.3298, 0.9994, 0.0568], ["Ga", 0.1675, 0.1678, 0.056], ["Ga", 0.3329, 0.4987, 0.0563], ["Ga", 0.4994, 0.8309, 0.0578], ["Ga", 0.4996, 0.3339, 0.0558], ["Ga", 0.6676, 0.6663, 0.0567], ["Ga", 0.8347, 0.0003, 0.056], ["Ga", 0.6686, 0.1694, 0.0573], ["Ga", 0.835, 0.5014, 0.0554], ["Ga", 0.001, 0.833, 0.0557], ["Ga", 0.0016, 0.3344, 0.0552], ["N", 0.0, 0.5, 0.0704], ["N", 0.1667, 0.8333, 0.0704], ["N", 0.0, 0.0, 0.0704], ["N", 0.1667, 0.3333, 0.0704], ["N", 0.3333, 0.6667, 0.0704], ["N", 0.3333, 0.1667, 0.0704], ["N", 0.5, 0.5, 0.0704], ["N", 0.6667, 0.8333, 0.0704], ["N", 0.5, 0.0, 0.0704], ["N", 0.6667, 0.3333, 0.0704], ["N", 0.8333, 0.6667, 0.0704], ["N", 0.8333, 0.1667, 0.0704], ["Ga", 0.0, 0.5, 0.1129], ["Ga", 0.1667, 0.8333, 0.1129], ["Ga", 0.0, 0.0, 0.1129], ["Ga", 0.1667, 0.3333, 0.1129], ["Ga", 0.3333, 0.6667, 0.1129], ["Ga", 0.3333, 0.1667, 0.1129], ["Ga", 0.5, 0.5, 0.1129], ["Ga", 0.6667, 0.8333, 0.1129], ["Ga", 0.5, 0.0, 0.1129], ["Ga", 0.6667, 0.3333, 0.1129], ["Ga", 0.8333, 0.6667, 0.1129], ["Ga", 0.8333, 0.1667, 0.1129], ["N", 0.1667, 0.6667, 0.1268], ["N", 0.3333, 1.0, 0.1268], ["N", 0.1667, 0.1667, 0.1268], ["N", 0.3333, 0.5, 0.1268], ["N", 0.5, 0.8333, 0.1268], ["N", 0.5, 0.3333, 0.1268], ["N", 0.6667, 0.6667, 0.1268], ["N", 0.8333, 1.0, 0.1268], ["N", 0.6667, 0.1667, 0.1268], ["N", 0.8333, 0.5, 0.1268], ["N", 0.0, 0.8333, 0.1268], ["N", 1.0, 0.3333, 0.1268], ["Ga", 0.1667, 0.6667, 0.1693], ["Ga", 0.3333, 1.0, 0.1693], ["Ga", 0.1667, 0.1667, 0.1693], ["Ga", 0.3333, 0.5, 0.1693], ["Ga", 0.5, 0.8333, 0.1693], ["Ga", 0.5, 0.3333, 0.1693], ["Ga", 0.6667, 0.6667, 0.1693], ["Ga", 0.8333, 1.0, 0.1693], ["Ga", 0.6667, 0.1667, 0.1693], ["Ga", 0.8333, 0.5, 0.1693], ["Ga", 0.0, 0.8333, 0.1693], ["Ga", 1.0, 0.3333, 0.1693], ["N", 0.0, 0.5, 0.1832], ["N", 0.1667, 0.8333, 0.1832], ["N", 0.0, 0.0, 0.1832], ["N", 0.1667, 0.3333, 0.1832], ["N", 0.3333, 0.6667, 0.1832], ["N", 0.3333, 0.1667, 0.1832], ["N", 0.5, 0.5, 0.1832], ["N", 0.6667, 0.8333, 0.1832], ["N", 0.5, 0.0, 0.1832], ["N", 0.6667, 0.3333, 0.1832], ["N", 0.8333, 0.6667, 0.1832], ["N", 0.8333, 0.1667, 0.1832], ["Ga", 0.0, 0.5, 0.2258], ["Ga", 0.1667, 0.8333, 0.2258], ["Ga", 0.0, 0.0, 0.2258], ["Ga", 0.1667, 0.3333, 0.2258], ["Ga", 0.3333, 0.6667, 0.2258], ["Ga", 0.3333, 0.1667, 0.2258], ["Ga", 0.5, 0.5, 0.2258], ["Ga", 0.6667, 0.8333, 0.2258], ["Ga", 0.5, 0.0, 0.2258], ["Ga", 0.6667, 0.3333, 0.2258], ["Ga", 0.8333, 0.6667, 0.2258], ["Ga", 0.8333, 0.1667, 0.2258], ["N", 0.1667, 0.6667, 0.2397], ["N", 0.3333, 1.0, 0.2397], ["N", 0.1667, 0.1667, 0.2397], ["N", 0.3333, 0.5, 0.2397], ["N", 0.5, 0.8333, 0.2397], ["N", 0.5, 0.3333, 0.2397], ["N", 0.6667, 0.6667, 0.2397], ["N", 0.8333, 1.0, 0.2397], ["N", 0.6667, 0.1667, 0.2397], ["N", 0.8333, 0.5, 0.2397], ["N", 0.0, 0.8333, 0.2397], ["N", 1.0, 0.3333, 0.2397], ["H", 0.3333, 1.0, 0.2619], ["H", 0.1667, 0.1667, 0.2619], ["H", 0.3333, 0.5, 0.2619], ["H", 0.5, 0.8333, 0.2619], ["H", 0.6667, 0.6667, 0.2619], ["H", 0.6667, 0.1667, 0.2619], ["H", 0.8333, 0.5, 0.2619], ["H", 0.0, 0.8333, 0.2619], ["H", 1.0, 0.3333, 0.2619], ["Ta", 0.2699, 0.683, 0.745], ["O", 0.8082, 0.717, 0.6508], ["O", 0.4446, 0.8096, 0.9169], ["O", 0.8094, 0.0973, 0.6526], ["O", 0.22, 0.3266, 0.8119], ["Ta", 0.3251, 0.3325, 0.6675], ["Y", 0.8547, 0.9725, 0.8701], ["O", 0.6634, 0.3467, 0.9598], ["O", 0.35, 0.5712, 0.8425], ["O", 0.3413, 0.6531, 0.9615], ["O", 0.6869, 0.352, 0.8453], ["O", 0.8917, 0.6752, 0.724], ["Y", 0.9158, 0.4122, 0.8693], ["O", 0.1963, 0.9244, 0.8799], ["O", 0.4169, 0.3384, 0.7785], ["O", 0.2943, 0.7394, 0.8726], ["Y", 0.7238, 0.5331, 0.6796], ["O", 0.9118, 0.796, 0.7783], ["O", 0.6596, 0.7392, 0.9097], ["O", 0.2722, 0.7379, 0.8049], ["O", 0.3568, 0.2443, 0.7003], ["O", 0.6968, 0.9307, 0.7529], ["O", 0.3269, 0.6545, 0.6494], ["O", 0.4396, 0.9933, 0.8431], ["O", 0.8143, 0.3279, 0.9108], ["Y", 0.3819, 0.4054, 0.7346], ["O", 0.4937, 0.4877, 0.6507], ["O", 0.9567, 0.8724, 0.9015], ["O", 0.7959, 0.1569, 0.961], ["O", 0.1757, 0.2342, 0.7499], ["O", 0.9964, 0.9955, 0.6492], ["Ta", 0.0142, 0.7686, 0.876], ["Y", 0.3647, 0.9654, 0.7976], ["Y", 0.3399, 0.0307, 0.6789], ["O", 0.7823, 0.163, 0.7255], ["Ta", 0.4689, 0.9168, 0.8794], ["O", 0.2938, 0.1062, 0.8178], ["Y", 0.39, 0.3439, 0.9353], ["O", 0.0312, 0.6705, 0.9091], ["O", 0.5827, 0.1181, 0.7775], ["Ta", 0.0744, 0.8646, 0.7433], ["O", 0.5144, 0.0431, 0.652], ["Ta", 0.9192, 0.526, 0.7369], ["O", 0.3781, 0.517, 0.9103], ["O", 0.2625, 0.2024, 0.8995], ["Ta", 0.6333, 0.4636, 0.8655], ["O", 0.3467, 0.1526, 0.9589], ["O", 0.6406, 0.946, 0.8724], ["Ta", 0.7937, 0.7685, 0.811], ["Ta", 0.81, 0.918, 0.661], ["Ta", 0.2181, 0.6339, 0.8383], ["O", 0.5742, 0.3883, 0.9034], ["Y", 0.3602, 0.1345, 0.8642], ["O", 0.4104, 0.8711, 0.7563], ["Y", 0.9872, 0.2812, 0.9331], ["O", 0.089, 0.5373, 0.722], ["O", 0.7925, 0.4112, 0.7081], ["O", 0.3297, 0.1769, 0.6467], ["O", 0.0263, 0.0959, 0.7946], ["O", 0.5131, 0.5369, 0.9603], ["Ta", 0.6056, 0.0322, 0.7434], ["O", 0.925, 0.8117, 0.8441], ["Y", 0.1624, 0.6581, 0.6748], ["Y", 0.1988, 0.6534, 0.9287], ["Y", 0.2432, 0.3752, 0.8733], ["O", 0.0327, 0.0025, 0.9608], ["Y", 0.6417, 0.1769, 0.9339], ["O", 0.178, 0.8749, 0.7108], ["O", 0.8165, 0.5811, 0.8814], ["O", 0.6596, 0.6075, 0.8367], ["O", 0.1664, 0.3059, 0.6481], ["O", 0.0824, 0.435, 0.8335], ["Y", 0.4862, 0.6726, 0.6802], ["O", 0.6716, 0.3488, 0.6527], ["O", 0.6375, 0.8253, 0.9624], ["O", 0.9853, 0.5133, 0.6516], ["O", 0.9141, 0.2486, 0.7842], ["O", 0.3513, 0.725, 0.7081], ["O", 0.634, 0.6668, 0.7837], ["O", 0.9669, 0.9471, 0.732], ["O", 0.328, 0.5656, 0.7595], ["Y", 0.9413, 0.1225, 0.7498], ["O", 0.8341, 0.4532, 0.7718], ["Y", 0.8225, 0.5281, 0.9317], ["O", 0.201, 0.8455, 0.6508], ["Y", 0.7497, 0.282, 0.8029], ["O", 0.6305, 0.8127, 0.6439], ["O", 0.4754, 0.0703, 0.9], ["Y", 0.74, 0.7562, 0.7411], ["O", 0.0045, 0.4971, 0.9566], ["O", 0.4364, 0.3698, 0.8517], ["O", 0.7349, 0.8599, 0.6971], ["O", 0.2168, 0.008, 0.7667], ["O", 0.5922, 0.5763, 0.712], ["Ta", 0.5035, 0.68, 0.9334], ["Y", 0.7049, 0.1966, 0.6794], ["O", 0.8883, 0.0783, 0.9114], ["Y", 0.177, 0.9917, 0.9303], ["O", 0.1981, 0.8338, 0.9567], ["Ta", 0.2294, 0.184, 0.7871], ["O", 0.0963, 0.4323, 0.896], ["O", 0.7762, 0.9159, 0.821], ["O", 0.0447, 0.6366, 0.8499], ["O", 0.836, 0.6918, 0.9595], ["O", 0.0434, 0.1663, 0.8545], ["O", 0.1018, 0.7061, 0.7583], ["Ta", 0.011, 0.2385, 0.8194], ["O", 0.5231, 0.061, 0.7096], ["Y", 0.8332, 0.89, 0.9384], ["Y", 0.4533, 0.5096, 0.8102], ["O", 0.8452, 0.2256, 0.8389], ["O", 0.3161, 0.4609, 0.6944], ["O", 0.1797, 0.3224, 0.9579]]}, "definitions": "The barrier for holes is the channel's valence edge less the insulator's, and that for electrons is the insulator's conduction edge less the channel's. By our own rule, the glass's valence edge passes over one filled level for every 20 anions, which in oxides usually puts it 0.2 to 0.7 eV under the highest, and with nitrogen can put it further. Its conduction edge passes over up to as many empty levels that are spread over fewer than ten atoms.", "run_times": ["r²SCAN and HSE06 on the channel's crystal (4 atoms): 11 s on 16 vCPUs (Intel Xeon).", "melt, quench and vibrations of the glass with PET-MAD, 6 runs (99 atoms): 1,949 to 2,070 s each on 4 vCPUs (AMD EPYC).", "r²SCAN relaxation of the glass in the DFT code, 6 runs (99 atoms): 254 to 506 s each on 16 vCPUs (AMD EPYC).", "levels of the glass in the DFT code, once with HSE06 and twice with dielectric-dependent PBE0, 6 runs (99 atoms): 186 to 446 s each on 16 vCPUs (AMD EPYC, Intel Xeon).", "melt and quench of the insulator on the channel with PET-MAD, 10 runs (281 atoms): 1,383 to 4,446 s each on 16 vCPUs (AMD EPYC).", "r²SCAN relaxation of the stack in the DFT code, 10 runs (371 atoms): 373 to 1,500 s each on 16 vCPUs (AMD EPYC, Intel Xeon)."]}